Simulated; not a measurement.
{"formula": "Sr3ScCrO6", "space_group": "R-3c", "property": "surface energy and band edges", "of": {"face": "(0 1 -1 2)", "terminations": ["O, with SrSc at 0.54 Å beneath it as cut", "O, with Sr at 0.53 Å beneath it as cut"]}, "method": {"name": "r²SCAN+U (U = 1 eV on Cr) on a slab", "program": "dft"}, "notes": ["The cut breaks 18.5 Sr–O (2.48 to 2.67 Å), 6.2 Sc–O (2.14 Å) and 3.1 Cr–O (2.01 Å) bonds per nm², for the two new faces together.", "The slab's two sides differ, so its energy and stress are their means, and any pair of numbers is in the order of the terminations.", "With a U, the d or f electrons at a face may have several states, and no other was sought.", "The slab is bare and stoichiometric. A learned potential (PET-OMat) chose its cut.", "The remaining notes are on the crystal's structure and ground state.", "In our tests on oxides, the gap in r²SCAN with a U missed measured ones by 0.5 eV on average, and was about as often too wide as too narrow.", "r²SCAN+U can choose the wrong magnetic order, or give one to a crystal that really has none."], "caution": "Some of these results are doubtful; see the notes after them.", "values": {"mean_surface_energy_J_per_m2": null, "ionisation_energy_eV": null, "electron_affinity_eV": null}, "structure": {"cell": {"a": 9.696, "c": 10.926}, "sites": [["Sr", "18e", 0.3659, 0, 0.25], ["Sc", "6a", 0, 0, 0.25], ["Cr", "6b", 0, 0, 0], ["O", "36f", 0.0194, 0.1698, 0.3846]], "relaxed_in": "r²SCAN+U (U = 1 eV on Cr)", "starting_structure": "a calculated one from the Materials Cloud three-dimensional crystals database, as copied in the data set Massive Atomic Diversity", "slab": {"atoms": 110, "thickness_A": 22.9, "surface_cell": {"a": 6.68, "b": 9.7, "gamma": 90.0}}}, "ground_state": {"method": "r²SCAN+U", "program": "dft", "energy_above_hull_meV_per_atom": 0, "magnetic_order": "antiferromagnetic"}, "notes_on_the_results": {"notes": ["As cut, the slab has an electric field inside, from a polar cut or from charge that passes between its sides, and it wasn't relaxed. Another termination of this face needn't have one. Such a field tilts a slab's levels, and makes its energy depend on its thickness. So its figures are unreliable, and none is given as a value."], "on_the_method": {"known_error": "None applies, since it gives no value."}}, "run_times": {"this_property": ["The learned potential PET-OMat, first guess at the structure, which DFT may not use (22 atoms): 9 s on 4 vCPUs (Intel Xeon).", "The learned potential PET-OMat, screening and relaxations of candidate slabs, 4 runs: from 60 s (at most 96 atoms, 1 face) to 5.2 min (at most 96 atoms, 10 faces) on 16 vCPUs, summing to 10 min.", "r²SCAN+U relaxation in a fixed cell, 6 runs (spin-polarised, cell with vacuum): from 66 s (66 atoms, 6 k-points, 5 steps) to 8.9 min (66 atoms, 24 k-points, 7 steps) on 16 vCPUs (AMD EPYC), summing to 27 min.", "r²SCAN+U relaxation in a fixed cell (110 atoms, 24 k-points, spin-polarised, cell with vacuum, 7 steps): 16 min on 32 vCPUs (AMD EPYC).", "r²SCAN+U single point, 14 runs (spin-polarised): from 30 s (44 atoms, 24 k-points) to 11 min (66 atoms, 54 k-points, cell with vacuum) on 16 vCPUs (AMD EPYC), summing to 44 min.", "r²SCAN+U single point, 3 runs (22 atoms, spin-polarised): from 34 s (45 k-points) to 42 s (54 k-points) on 4 vCPUs (AMD EPYC), summing to 1.8 min.", "r²SCAN+U single point, 3 runs (spin-polarised, cell with vacuum): from 10 min (66 atoms, 81 k-points) to 18 min (110 atoms, 54 k-points) on 32 vCPUs (AMD EPYC), summing to 42 min.", "r²SCAN+U single point with band energies, 2 runs (bands at 17 k-points, spin-polarised, cell with vacuum): 4.5 min (110 atoms, 9 k-points) and 5.2 min (132 atoms, 6 k-points) on 16 vCPUs (AMD EPYC).", "r²SCAN+U single point with band energies (22 atoms, 3×3×3 k-mesh, bands at 1 k-point, spin-polarised): 15 s on 4 vCPUs (AMD EPYC).", "r²SCAN+U single point with band energies (110 atoms, 54 k-points, bands at 17 k-points, spin-polarised, cell with vacuum): 20 min on 32 vCPUs (AMD EPYC).", "HSE06 single point with band energies (22 atoms, 3×3×3 k-mesh, bands at 2 k-points, spin-polarised): 54 s on 16 vCPUs (AMD EPYC).", "HSE06 single point, unfinished, 2 runs (66 atoms, spin-polarised, cell with vacuum): 5.0 h (4 k-points) and 7.5 h (9 k-points) on 16 vCPUs (AMD EPYC).", "HSE06 single point (88 atoms, 2 k-points, spin-polarised, cell with vacuum): 31 min on 32 vCPUs (AMD EPYC).", "Together these used 283 vCPU-hours.", "These runs were for 5 cuts of its faces together."]}}